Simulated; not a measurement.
{"formula": "RbSb", "space_group": "P2_12_12_1", "property": "the gap and the moments in a hybrid functional", "method": {"name": "a hybrid functional, starting from the crystal as relaxed in r²SCAN+rVV10", "program": "dft", "settings": {"hybrid": "r2SCAN0"}, "run_in": "r²SCAN0", "as_run": ["The DFT code calculated the crystal as relaxed in r²SCAN+rVV10, with no atom moved, in r²SCAN0, which has 25% exact exchange at every range, with the rest of exchange and correlation from r²SCAN."], "in_general": "Bands and any moments are made self-consistent in the hybrid from the ground state's magnetic order, with atoms held and without spin–orbit coupling. The less a crystal screens, the more exact exchange it needs. In our tests against 125 nonmagnetic solids' measured gaps, HSE06 was mostly nearer where PBE0 gave under 5 eV, which averaged 0.5 too wide. PBE0 was nearer above. Beyond 6.5 eV both fell short. The DFT code gives the levels and the moments, and our own scripts find the band edges among them."}, "notes": ["The DFT code calculated the crystal as relaxed in r²SCAN+rVV10, with no atom moved, in r²SCAN0, which has 25% exact exchange at every range, with the rest of exchange and correlation from r²SCAN."], "structure": {"cell": {"a": 7.188, "b": 7.288, "c": 12.781}, "sites": [["Rb", "4a", 0.0909, 0.101, 0.4177], ["Rb", "4a", 0.1756, 0.3388, 0.7844], ["Sb", "4a", 0.0891, 0.554, 0.533], ["Sb", "4a", 0.177, 0.1694, 0.1214]], "relaxed_in": "r²SCAN+rVV10", "starting_structure": "a measured one from the Crystallography Open Database"}, "values": {"band_gap_by_r²SCAN0_in_eV": 1.9}, "notes_on_the_results": {"notes": ["Band gap (r²SCAN0): 1.90 eV, direct, at Γ. r²SCAN+rVV10's own gap is 0.84 eV, and direct."]}, "run_times": {"this_calculation": ["r²SCAN0 single point (16 atoms, 24 k-points): 36 s on 32 vCPUs (Intel Xeon).", "r²SCAN0 single point with band energies (16 atoms, 24 k-points, bands at 2 k-points): 35 s on 32 vCPUs (AMD EPYC).", "Together these used 38 vCPU-minutes."]}}